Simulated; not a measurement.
{"formula": "CoS", "space_group": "P6_3/mmc", "property": "electron–phonon coupling and superconductivity", "method": {"name": "An attempt at harmonic phonons and their coupling to the electrons by linear response in r²SCAN, without spin–orbit coupling, and then at the isotropic Eliashberg equations, with an assumed μ* of 0.13, the conventional value (arXiv:cond-mat/9604124), which we take at the phonons' root mean square energy", "program": "dft", "known_error": "In our tests on 39 superconductors it gave 0.3 to 5.5 times the measured transition temperature, and typically 1.3 times, on 20 its λ was typically 1.5 times the value inferred from experiment, and a few metals that hardly superconduct, or don't, got transitions of up to 12 K."}, "notes": ["Spin fluctuations are left out, and if they are strong here they would lower the transition, or remove it.", "The remaining notes are on the crystal's structure and ground state.", "A real form can lie above another if it is made at high pressure or temperature. DFT can also misrank two forms, as r²SCAN puts rutile above anatase, and hcp Co above bcc.", "A non-collinear magnetic order, of which none was calculated, may be lower.", "Without a U, r²SCAN can turn an insulating sulfide or selenide with moments into a metal, as r²SCAN did GaV₄S₈ in our tests, though most such metals had no gap in HSE06 either.", "r²SCAN can give a metal moments that are too large, or that the real one lacks, and can choose the wrong order."], "caution": "Some of these results are doubtful; see the notes after them.", "structure": {"cell": {"a": 3.419, "c": 5.168}, "sites": [["Co", "2a", 0, 0, 0], ["S", "2c", "1/3", "2/3", 0.25]], "relaxed_in": "r²SCAN", "starting_structure": "a calculated one from the Materials Project"}, "values": {"electron_phonon_coupling_lambda": null, "superconducting_temperature_K": null}, "ground_state": {"method": "r²SCAN", "program": "dft", "energy_above_hull_meV_per_atom": 139, "magnetic_order": "antiferromagnetic"}, "notes_on_the_results": {"notes": ["No value is given. The ground state has moments, which a run in PBEsol didn't keep, and this calculation is of the crystal without them.", "The run's numbers follow all the same. They may be far off.", "The DFT code relaxed the crystal again in r²SCAN, where its volume is 5.8% smaller and its cell's proportions change by 5%. Linear response gave its harmonic phonons and their coupling to the electrons, on a mesh that stands for a supercell 13 Å wide. The electrons' smearing of 0.4 eV, with which the phonons were calculated, can hide a weak charge-density wave. For the sums over the Fermi surface, the phonons and their coupling were interpolated onto a much denser mesh.", "Coupling: λ = 0.53, with 0.55 states per eV per atom at r²SCAN's Fermi level. The phonons that couple have a logarithmic mean of 20.0 meV and a root mean square of 23.8 meV, so λ⟨ω²⟩ = 297 meV². That product goes inversely as the mass of the atoms that move, so it weighs light atoms most, and compares the strength of scattering only between crystals of like masses. The highest phonon is 49.2 meV.", "Phonons under 19.1 meV give half of λ. By wavevector, the 39% of the zone that couples most strongly gives half. The three lowest of the 12 branches give 45%. By the atoms that move, Co gives 0.36 and S gives 0.16.", "Transition: the isotropic Eliashberg equations give 1.9 K with an assumed repulsion of μ* = 0.13 at the phonons' root mean square energy, 3.1 K with 0.10 and 1.1 K with 0.16. McMillan's formula gives 2.2 K, and Allen and Dynes's 2.2 K.", "The anisotropic equations, which let the gap vary over the Fermi surface as it can in a clean crystal, and follow the density of states away from the Fermi level, give 2.7 K. At a quarter of that temperature, the middle 90% of the states at the Fermi level have gaps of 0.25 to 0.58 meV, a spread of 93% of their mean.", "The coupling makes the electrons 1 + λ = 1.53 times as heavy, and with that their heat capacity over the temperature is γ = 3.93 mJ/(mol K²) per formula unit. The bands alone give a plasma energy of E = 4.6 eV and a Fermi speed of v = 0.43 × 10⁶ m/s, in the mean over directions. Without defects, the London penetration depth is then ħc√(1 + λ)/E = 53 nm. Mitrović's fit gives a superconducting gap of Δ = 0.293 meV for the isotropic transition, and so a coherence length of ħv/(πΔ(1 + λ)) = 200 nm.", "With an eighth of the points on the mesh for the Fermi surface, λ comes out within 1%, and the transition within 0.1 K. The density of states on the mesh for the Fermi surface is 4% below the converged one, so λ is probably about as much too low. The figure that is given for the states at the Fermi level is the converged one, and not the mesh's. The phonons' own mesh wasn't refined. At q = (0, 0, 0.5) and q = (0.5, 0, 0.5) in the reciprocal axes of the cell that is given, where a distortion would double the primitive cell, the phonons are merely interpolated, so an instability there could be missed.", "The remaining notes are on the crystal's structure and ground state.", "The crystal lies 139 meV per atom above another structure of this formula, one from our own calculations in space group F-43m.", "In its magnetic order, a distortion strains the crystal by up to 0.2% and shifts atoms by up to 0.02 Å, which is averaged out in the structure that is given."]}, "run_times": {"this_property": ["r²SCAN single point (4 atoms, 245 k-points): 4 s on 4 vCPUs (AMD EPYC).", "r²SCAN relaxation (4 atoms, 847 k-points, 6 steps): 8 s on 4 vCPUs (Intel Xeon).", "r²SCAN relaxation (4 atoms, 5,200 k-points, 4 steps): 7 s on 16 vCPUs (AMD EPYC).", "r²SCAN DFPT electron–phonon coupling with its ground state, Boltzmann resistivity and Eliashberg equations (4 atoms, 1,296 k-points, 48-point q-mesh, 24,576-point fine k- and q-mesh): 4.1 min on 60 vCPUs (Intel Xeon).", "Together these used 4.2 vCPU-hours."]}}